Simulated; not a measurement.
{"formula": "MgAg6Zn2", "space_group": "C2/c", "property": "relaxed structure and formation energy", "method": {"name": "r²SCAN", "program": "dft", "known_error": "On alloys and other crystals with few anions or none in our tests, it missed measured formation enthalpies by 0.05 eV per atom and volumes by 1.5% on average. Its competing phases and elements may have used any of our builds. Put on one zero, their energies agreed within 0.13 meV per atom in nine of ten, but about one magnetic run in fifty ended in another state."}, "notes": ["A learned potential took the relaxation's first steps, and DFT finished it. No distortion of lower symmetry was looked for, except any that an order of spins or orbitals brings, so the crystal may be unstable against one.", "The hull is built from a list of measured and predicted phases of these elements, in the same method. Most of those were relaxed by a learned potential and then loosely by DFT, which in a few left the potential's cell as it was.", "In our tests the cohesive energies of 22 transition metals missed by 0.4 eV per atom on average, and a compound carries its elements' errors in proportion.", "The states at the Fermi level are averaged over about 0.1 eV.", "A label such as Ag1 counts that element's sites, in the structure's order.", "The formation energy is relative to hcp Mg, fcc Ag and hcp Zn.", "Our list of phases has no other structure of this formula, so none was compared."], "values": {"formation_energy_eV_per_atom": -0.044, "energy_above_hull_meV_per_atom": 37, "cohesive_energy_eV_per_atom": 2.47, "band_gap_eV": 0.0, "states_at_fermi_level_per_eV_per_atom": 0.26, "unenhanced_sommerfeld_coefficient_mJ_per_K2_per_mol_of_atoms": 0.61, "density_g_per_cm3": 8.83, "volume_Å3_per_atom": 16.76, "magnetic_order": "none", "dimensions_of_bonding": 3, "is_polar": false, "nearest_neighbours_Å": {"Ag–Zn": 2.69, "Mg–Ag": 2.83}, "neighbours": {"Mg": "10 Ag (6 at 2.83, 2 at 2.91 and 2 at 2.97 Å)", "Ag1": "4 Zn at 2.69 to 2.93 Å, 5 Ag at 2.75 to 2.89 Å and 1 Mg at 2.83 Å", "Ag2": "2 Zn at 2.73 and 2.86 Å, 6 Ag at 2.78 to 3.26 Å and 3 Mg (2 at 2.83 and 1 at 2.91 Å)", "Ag3": "4 Zn at 2.73 to 2.90 Å, 6 Ag (5 at 2.81 to 2.86 and 1 at 3.26 Å) and 1 Mg at 2.97 Å", "Zn": "10 Ag at 2.69 to 2.93 Å"}, "shortest_distances_of_other_pairs_Å": {"Mg–Zn": 3.35, "Mg–Mg": 3.37, "Zn–Zn": 3.44}, "lowest_mixture_of_other_formulas": [{"formula": "MgAg3", "space_group": "Cmcm", "share_of_atoms": 0.444, "formation_energy_eV_per_atom": -0.13, "structure_is_by_analogy": true}, {"formula": "Ag2Zn", "space_group": "P-62m", "share_of_atoms": 0.375, "formation_energy_eV_per_atom": -0.038, "structure_is_from": "Alexandria"}, {"formula": "Ag6Zn7", "space_group": "R-3m", "share_of_atoms": 0.181, "formation_energy_eV_per_atom": -0.052, "structure_is_from": "Alexandria"}], "energy_above_that_mixture_meV_per_atom": 37}, "structure": {"cell": {"a": 13.113, "b": 9.512, "c": 4.881, "beta": 97.79}, "sites": [["Mg", "4e", 0, 0.1222, 0.25], ["Ag", "8f", 0.0562, 0.3778, 0.5257], ["Ag", "8f", 0.1162, 0.1295, 0.8026], ["Ag", "8f", 0.2287, 0.1229, 0.347], ["Zn", "8f", 0.1636, 0.3711, 0.093]], "relaxed_in": "r²SCAN", "before_relaxation": {"source": "a calculated one from the Alexandria database", "space_group": "C2/c", "cell": {"a": 13.395, "b": 9.648, "c": 4.885, "beta": 98.46}, "sites": [["Mg", "4e", 0, 0.1254, 0.25], ["Ag", "8f", 0.0576, 0.3792, 0.5281], ["Ag", "8f", 0.1139, 0.1267, 0.802], ["Ag", "8f", 0.2284, 0.1219, 0.3505], ["Zn", "8f", 0.1635, 0.3694, 0.0905]]}}, "notes_on_the_results": {"notes": ["No lower state came from starting with parallel spins."]}, "run_times": {"relaxation_and_ground_state": ["The learned potential PET-MAD, first guess at the structure, which DFT may not use (18 atoms): 11 s on 4 vCPUs (Intel Xeon).", "r²SCAN single point (18 atoms, 36 k-points, spin-polarised): 51 s on 4 vCPUs (Intel Xeon).", "r²SCAN single point, 4 runs (18 atoms): from 7 s (120 k-points, light settings) to 29 s (288 k-points) on 16 vCPUs, summing to 71 s.", "r²SCAN relaxation, 2 runs (18 atoms, 5 steps): 31 s (144 k-points) and 51 s (288 k-points) on 16 vCPUs (Intel Xeon).", "r²SCAN single point with band energies (18 atoms, 147 k-points, bands at 221 k-points): 49 s on 16 vCPUs (Intel Xeon).", "Together these used 58 vCPU-minutes."]}}